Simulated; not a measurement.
{"fragment": "NH3", "formula": "H3N", "covered_by": "CH2CHCH2*, 3 in the cell, or 3.0 a nm²", "face": "Rh(111)", "about": "Part of a network of reactions for the thermal atomic layer deposition of Rh on itself. The slab was cut from the crystal at rev-vdW-DF2's lattice (a = 3.811 Å), and is 6.6 Å thick, with its lowest 50% of atoms held. In rev-vdW-DF2's tests of this slab with Cl, CO and an adatom, a finer k-mesh than the energies' moved an energy of adsorption by up to 0.01 eV (0.6%), a wider cell (where the site was the same) by 0.04 eV (2.1%), and more held layers by 0.06 eV (3.0%), where the percentages are of those energies' mean size. The clean slab has no moment in rev-vdW-DF2, but r²SCAN+rVV10 has a magnetic state that is 3 meV an atom lower, which isn't used.", "method": "Plane-wave PAW DFT in our DFT code. rev-vdW-DF2 made the structures and vibrations, from starts that learned potentials proposed, and r²SCAN+rVV10, optB88-vdW and RPBE are single points on those structures. optB88-vdW is close kin to rev-vdW-DF2, so their agreement shows little. RPBE has no dispersion, so it binds large fragments too weakly, to the slab and to each other. A star marks what is adsorbed. Energies are electronic, with no zero-point energy unless they say so. PET-MAD ran with D3 dispersion. The slab is Rh64, with its lowest 32 atoms held, in a cell of 1.01 nm² by 22.5 Å, with a dipole correction. Its k-mesh is 2×2 shifted for structures and 3×3 shifted for energies, which are extrapolated from a Gaussian smearing of 0.2 eV. Each energy had a search for lower electronic states. rev-vdW-DF2's also tested for a magnet, and the other methods have spin only where it found one. In a bond or a structure the slab's atoms are marked (s) and the layer's (l), and z is from the slab's highest atom under the layer alone. Atoms count as bonded within 1.22 times the sum of their covalent radii plus 0.1 Å, and hollows of different stacking aren't told apart. Wavenumbers are with the slab held still, so by the reduced mass the stretch of a bond to one of its atoms is too low, by up to about half where that atom is much the lighter. The layer is held still too, so the stretch of a heavy atom's bond to one of its light atoms can be several times too low. The layer's copies are spectators, and whatever the equation names is added to them. Every structure has that same count, which stay whole on the slab but are arranged anew, and its energy is taken against the layer alone, as its own search arranged it, which needn't be the lowest way. What is added can squeeze the spectators into the rest of a small cell, which can cost more than on a wide face at this coverage. Only a metal atom that is added, bare or in a complex, may bond to spectators, and not if one of its ligands is their like. Any other bond to one counts as another species, and so as another step. Whether such a layer would form, or last at a process's temperature, isn't tested here.", "the_layer_alone_in_rev-vdW-DF2": {"copies_by_their_bonds": {"C to 1 Rh (×3)": 3}}, "known_errors": ["Against 9 binding energies of H, O and small molecules on Ru, Rh and Ir, derived from measurements, the mean absolute error was 0.33 eV (29% of the mean size) in rev-vdW-DF2, 0.49 (43%) in r²SCAN+rVV10, 0.33 (29%) in optB88-vdW and 0.29 (25%) in RPBE. In rev-vdW-DF2, all of them were too strong. RPBE's error is mostly that of NH₃ and two alkanes, which it binds too weakly or not at all. In rev-vdW-DF2, 7 differences between them of over 0.2 eV (0.61 on average) were 25% off, and 100% had the right sign. So rev-vdW-DF2 missed our pass mark (0.2 eV and 25%, with differences under 50% off and 85% right in sign). Trends between faces are barely tested. No measured case had a halogen, a precursor or a large ligand, or was on Mo or a compound.", "That check is of clean faces. Among spectators only two values were checked, water's binding among O on Ru and CO's barrier to burning among O on Rh (with 0.44 of a layer, against the measured 0.5), and the mean absolute error was 0.18 eV (20% of the mean size) in rev-vdW-DF2, 0.33 (37%) in r²SCAN+rVV10, 0.18 (21%) in optB88-vdW and 0.27 (30%) in RPBE. These are too few for a pass.", "A lower arrangement may exist. A fragment that is no step's reactant has seldom had such a start.", "Of 161 random states and tops on covered faces, a search twice as long from another seed found one lower by over 0.1 eV for 29 (18%), by 1.12 eV at most, and only a higher one for 25. It found one for 1 of the 2 that had none.", "In 14 random cases with no spin in the narrower cells, VASP's r²SCAN+rVV10 gave the saddles' heights over their two ends within 0.008 eV of this program's on average (1.0% of their mean size), and 0.04 eV at worst."], "search": "The learned potential PET-MAD relaxed 72 starts, and then 32 changes to the lowest. Another learned potential relaxed the lowest again. DFT relaxed 3 of the proposed structures.", "reaction": "NH3(g) → NH3*", "its_energy_eV": {"covered": {"rev-vdW-DF2": -0.77, "r²SCAN+rVV10": -0.94, "optB88-vdW": -0.77, "RPBE": -0.04, "range": "0.90 eV, 143% of their mean size (0.17 eV without RPBE)", "signs": "agree"}, "clean": {"rev-vdW-DF2": -1.14, "r²SCAN+rVV10": -1.26, "optB88-vdW": -1.13, "RPBE": -0.59}}, "rise_from_the_clean_face_eV": {"rev-vdW-DF2": 0.37, "r²SCAN+rVV10": 0.32, "optB88-vdW": 0.36, "RPBE": 0.55, "range": "0.23 eV, 58% of their mean size (0.05 eV without RPBE)", "signs": "agree"}, "in_rev-vdW-DF2": {"bonded": "N to 1 Rh", "bonded_on_the_clean_face": "N to 1 Rh", "bonds_to_the_slab_Å": {"N1–Rh(s)": [2.14]}, "own_bonds_Å": {"N1–H2": 1.02, "N1–H3": 1.02, "N1–H4": 1.02}, "bader_charge_e": 0.18, "bader_charges_e": {"N1": -0.97, "H2": 0.38, "H3": 0.38, "H4": 0.38}, "work_function_eV": {"the_layer_alone": 4.13, "with_it": 3.72}, "wavenumbers_cm-1": "185 185 223 348 591 592 1106 1571 1572 3339 3456 3456", "to_the_nearest_spectators_Å": ["H3–C(l) 2.58", "H2–C(l) 2.58", "H4–C(l) 2.58"], "structure_Å": "N1 0.00 0.00 2.02; H2 -0.73 0.63 2.36; H3 -0.18 -0.95 2.37; H4 0.91 0.32 2.37; Rh(s) 0.01 -0.01 -0.12; C(l) 1.62 -2.75 1.98; C(l) -3.19 -0.05 1.98; C(l) 1.54 2.79 1.97"}, "run_times": ["a search for a fragment's layers with the learned potential PET-MAD (136 atoms): 3,012 s on 16 vCPUs (AMD EPYC).", "anneals by molecular dynamics, and relaxations with a learned potential, and not DFT (88 atoms): 107 s on one shared H100.", "relaxations with a learned potential, and not DFT, 2 runs (88 to 92 atoms): 1 to 2 s each on one shared H100.", "rev-vdW-DF2 relaxation of a slab in our DFT code, 7 runs (88 to 92 atoms): 67 to 230 s each on 16 vCPUs (AMD EPYC, Intel Xeon).", "rev-vdW-DF2 single point on a slab in our DFT code, with a search for lower electronic states, 4 runs (88 to 92 atoms): 24 to 322 s each on 16 vCPUs (AMD EPYC).", "a search for a fragment's poses with the learned potential PET-MAD (68 atoms): 59 s on 16 vCPUs (AMD EPYC).", "a search for a fragment's poses among spectators with the learned potential PET-MAD (92 atoms): 413 s on 16 vCPUs (Intel Xeon).", "r²SCAN+rVV10 single point on a slab in our DFT code, with a search for lower electronic states, 2 runs (88 to 92 atoms): 127 to 137 s each on 16 vCPUs (AMD EPYC).", "optB88-vdW single point on a slab in our DFT code, with a search for lower electronic states, 2 runs (88 to 92 atoms): 59 to 74 s each on 16 vCPUs (AMD EPYC).", "RPBE single point on a slab in our DFT code, with a search for lower electronic states, 2 runs (88 to 92 atoms): 41 to 93 s each on 16 vCPUs (AMD EPYC, Intel Xeon).", "rev-vdW-DF2 force constants of an adsorbate by finite differences in our DFT code (92 atoms): 325 s on 16 vCPUs (Intel Xeon)."]}